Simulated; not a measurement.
{"formula": "LaFe", "space_group": "R-3m", "property": "magnetic moments under pressure", "method": {"name": "r²SCAN+rVV10, from cells of slightly less and more volume with the shape and atoms relaxed, at 0 K", "program": "dft", "known_error": "In our tests of r²SCAN on three strongly magnetic metals, the net moment's fall with pressure was within 12% of the measured one in two of them, but three times too small in YFe₂, and in 29 crystals whose d ln m/d ln V was 1 or more, another meta-GGA found no magnetic order in half, and typically differed by a factor of two in the rest."}, "notes": ["The remaining notes are on the crystal's structure and ground state.", "r²SCAN puts the magnetic metals Cr, Fe and Co too low in energy beside many of their compounds, so one that has been made can seem unstable, most of all where that element is among its competing phases.", "r²SCAN+rVV10 can give a metal moments that are too large, or that the real one lacks, and can choose the wrong order."], "caution": "The crystal's structure or ground state is in some doubt; see the notes after the results.", "values": {"log_moment_slope_with_log_volume": 0.95, "hydrostatic_bulk_modulus_GPa": 24.8}, "structure": {"cell": {"a": 4.206, "c": 19.065}, "sites": [["La", "6c", 0, 0, 0.0963], ["Fe", "6c", 0, 0, 0.3234]], "relaxed_in": "r²SCAN+rVV10", "starting_structure": "a calculated one from the Alexandria database"}, "ground_state": {"method": "r²SCAN+rVV10", "program": "dft", "energy_above_hull_meV_per_atom": 224, "magnetic_order": "antiferromagnetic"}, "notes_on_the_results": {"notes": ["With 2% less and more volume (steps of 0.02 in ln V), and the shape and atoms relaxed, in the same magnetic order, the pressure changes by +0.55 and −0.44 GPa, which is a bulk modulus of 24.8 GPa. Each 1% of volume changes a by 0.28% and c by 0.44%.", "The integral of the spin density's size, which is 1.72 μB per atom, changes by −1.84% when squeezed and by +1.94% when stretched, so d ln m/d ln V is 0.95.", "The remaining notes are on the crystal's structure and ground state.", "The crystal's relaxation moved far from the starting structure.", "The crystal's strongest bonds, judged by their lengths, formed layers before its relaxation, and now form a three-dimensional network."]}, "run_times": {"this_property": ["r²SCAN+rVV10 relaxation in a fixed cell, 7 runs (8 atoms, 578 k-points, spin-polarised): from 15 s (1 step) to 25 s (4 steps) on 16 vCPUs, summing to 2.3 min."]}}